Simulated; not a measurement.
{"formula": "SrAu6Zn6", "space_group": "Immm", "property": "optical response and colour of a metal", "method": {"name": "r²SCAN", "program": "dft", "known_error": "In our tests on 21 metals, its reflectance near 633 nm missed the measured one by 4 percentage points in the median, but by 19 to 28 in copper, TiN and AuAl₂, and in an earlier test by 38 in VN."}, "notes": ["The spectrum is that of independent particles, without local fields or spin–orbit coupling. The free electrons' damping isn't calculated, but taken as 0.1 eV. The transitions between bands are smeared by 0.1 eV, and their lifetimes, which would smooth peaks and dips, are left out.", "A reflectance is a flat surface's at normal incidence, and the colour is that of its mirror reflection in daylight. They and ε are means over polarisations. The film is free-standing and has that mean ε, and the sunlight is AM1.5G. The sphere is far smaller than the wavelength, and a value for a range is a mean over photon energy.", "r²SCAN puts the filled d bands of Au too high, so any transitions from them begin too low, in a true metal by some tenths of an eV.", "The lowest plasmon is taken as the first energy at which ε₁ rises through zero with an ε₂ under 2, or under 5 if that zero is sharp. The strongest peak of energy loss can lie far higher. Over 8 eV ε₁ often grazes zero, so the plasmon can be many eV wide, and another zero could have counted. Its energy hasn't been tested against measurement."], "values": {"unscreened_plasma_energy_of_free_electrons_eV": 5.75, "least_unscreened_plasma_energy_over_polarisations_eV": 5.17, "polarisation_of_plasmon_and_onset": "along b", "lowest_plasmon_eV": 11.33, "interband_onset_eV": null, "reflectance_percent": {"450 nm": 73, "550 nm": 71, "633 nm": 76, "650 nm": 77}, "permittivity_at_633_nm": {"ε1": -18, "ε2": 15}, "interband_ε2": {"0.5 eV": 104, "0.75 eV": 92, "1 eV": 70, "1.25 eV": 34, "1.5 eV": 25, "2 eV": 14, "3 eV": 6.7, "5 eV": 4.7}, "plasmonic_quality_−ε1/ε2_at_633_nm": 1.2, "colour_CIELAB": {"L*": 88, "a*": 2, "b*": 0, "C*": 2}, "sunlight_absorbed_by_an_opaque_piece_percent": 23, "daylight_through_a_10_nm_film_percent": 24, "width_of_hyperbolic_range_eV": 0.0, "absorption_of_a_small_sphere_in_water_um2_per_um3": {"400 to 700 nm": 15, "700 to 1350 nm": 2.4}, "mean_interband_ε2_from_800_to_2500_nm": 62}, "structure": {"cell": {"a": 5.21, "b": 9.043, "c": 9.44}, "sites": [["Sr", "2a", 0, 0, 0], ["Au", "4g", 0, 0.3395, 0], ["Au", "4i", 0, 0, 0.3466], ["Au", "4j", 0.5, 0, 0.1888], ["Zn", "4h", 0, 0.2622, 0.5], ["Zn", "8k", 0.25, 0.25, 0.25]], "relaxed_in": "r²SCAN", "starting_structure": "a calculated one from the Alexandria database"}, "ground_state": {"method": "r²SCAN", "program": "dft", "energy_above_hull_meV_per_atom": 30, "magnetic_order": "none"}, "notes_on_the_results": {"notes": ["The free electrons' plasma energy is 5.75 eV (5.2 along a, 6.6 along b and 5.4 along c). The plasmon is given for light polarised along b, where the crystal conducts best. That polarisation's ε₁ first rises through zero at 7.79 eV, but with an ε₂ of 2.6 that is too damped to count as a plasmon. With such a loss a zero counts only if its width is under a fifth of its energy, and this one's width is 6.93 eV. The lowest zero that is sharp, or has little loss, is the plasmon at 11.33 eV.", "For light polarised along b, the ε₂ of the transitions between bands is already over 1 at 0.3 eV, the lowest energy that is looked at, so no onset is given. A clear window, in which it stays under 1 just above the plasmon, is looked for only where the plasmon lies under 5 eV.", "At 633 nm, depending on the polarisation, it reflects 77% along a, 77% along b and 74% along c, a contrast of 3 points.", "The absorption of a small sphere of it in water has no strong, clear peak between 0.5 and 5 eV, but rises to 99 μm² per μm³ by 5 eV. The sphere's plasmon needs ε₁ near −3.5 and a small ε₂.", "From 7.58 eV to 7.78 eV, ε₁ is negative for one polarisation and positive for another. But to count as hyperbolic it has to be larger in size than ε₂ in both, and no such range is 0.05 eV wide. Within that stretch it comes nearest at 7.69 eV, where ε is 0.07 + 2.5i along a, −0.08 + 2.6i along b and −0.02 + 2.9i along c."]}, "run_times": {"this_property": ["r²SCAN single point with independent-particle optics (13 atoms, 288 k-points, 144-point k-mesh for the optics, 171 bands, k·p interpolation between the k-points): 1.8 min on 4 vCPUs (AMD EPYC)."]}}